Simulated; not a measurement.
{"material": "amorphous Ge₂₆Se₇₄", "family": "infrared chalcogenide glasses", "design": {"base": "Se", "second": "Ge", "second_percent": 26, "third": null, "third_percent": 0, "fourth": null, "fourth_percent": 0}, "nominal_atomic_percent": {"Ge": 26.0, "Se": 74.0}, "method": "One cell of this glass, which learned potentials quenched from the melt and DFT then relaxed. One cell's values scatter about the glass's. The melts were cooled under a load, which was chosen to bring six trial glasses near their measured densities. So fast a quench leaves more disorder than a real glass has, and the composition may really crystallise or unmix. VASP then calculated the cells in r²SCAN+rVV10 at one k-point, without spin. A cell counts as relaxed if no force is over 0.15 eV/Å. A learned potential proposes how the ions follow a strain or a field, and directions in which it slides are pinned. That can leave one cell's modulus a fifth too high. The moduli are Voigt's averages, an upper bound. Neighbours are counted within 0.4 Å of the sum of their covalent radii but not across four-membered rings, and their means are over the atoms. The mean bond length averages each kind of bond's median. The formation energy is from the elements' crystals and molecules, whose runs had their own cutoff and k-meshes, with no correction. The electrons' responses are plain r²SCAN's. The spectrum is of independent electrons on a finer mesh, with the empty bands raised by HSE06's shift. Tauc's line is fitted where α is 100,000 to 400,000 per cm. The index is at 1550 nm, from that spectrum alone. The index leaves out the defects' absorption, below the Tauc gap or under 0.25 eV in r²SCAN. A nearly gapless cell's index can be a fifth from the others'.", "check_against_measurements": {"summary": "Against measurements on chalcogenide films and glasses, this method's mean error, and its root-mean-square error in a change, were: density 3% low and 4% (32 cases, and 1 with no value); Young's modulus 14% low and 20% (32 cases); index 7% high and 11% (18 cases); dielectric constant κ 4% high and 24% (8 cases, and 2 with no value); Tauc gap 22% low and 29% (27 cases). Over amorphous materials of all sorts, they were 1% high and 2% for 50 bond lengths, and 1% high and 13% for 53 coordination numbers. Between like materials the Tauc gap did no better than predicting no change. There were too few cases to judge dielectric constant κ. No formation energy or thermal conductivity was compared.", "properties": {"density": {"bar": "met", "least_change_taken_as_resolved": "10%"}, "Young's modulus": {"bar": "missed, with an error in a change of 20%, against a bar of 13% and 44% for predicting no change", "least_change_taken_as_resolved": "22%"}, "refractive index": {"bar": "missed, with an error in a change of 11%, against a bar of 3.5% and 22% for predicting no change", "least_change_taken_as_resolved": "13%"}, "mean bond length": {"bar": "missed, with an error in a change of 2.7% among films, against a bar of 2% and 22% for predicting no change", "least_change_taken_as_resolved": "4%"}, "mean coordination number": {"bar": "missed, with an error in a change of 13% (15% among films), against a bar of 10% and 69% for predicting no change", "least_change_taken_as_resolved": "17%"}}, "failed": {"Tauc gap, between like materials": "an error in a change of 29%, against a bar of 9% and 24% for predicting no change"}}, "atoms_in_the_cell": {"Ge": 26, "Se": 74}, "density_g_per_cm3": 4.115, "youngs_modulus_gpa": 14.054, "mean_coordination": 2.52, "mean_bond_length_angstrom": 2.377, "formation_energy_ev_per_atom": -0.154, "static_dielectric_constant": 8.136, "refractive_index": 2.454, "tauc_gap_ev": 1.772, "bulk_modulus_gpa": 11.722, "shear_modulus_gpa": 5.405, "electronic_dielectric_constant": 5.914, "hse06_gap_between_levels_at_gamma_ev": 1.761, "failures": [], "structure_from_the_learned_potential": {"cubic_cell_side_angstrom": 14.631, "positions_angstrom": {"Ge": [[1.81, 6.252, 9.749], [2.876, 3.363, 3.631], [13.892, 0.774, 3.913], [0.208, 10.661, 0.238], [0.993, 13.387, 2.33], [7.42, 9.046, 10.854], [13.376, 11.401, 7.873], [13.664, 4.329, 9.363], [9.1, 6.748, 4.105], [1.97, 11.665, 7.358], [8.969, 13.306, 0.496], [1.05, 5.313, 6.248], [8.885, 3.154, 3.377], [8.787, 11.648, 11.824], [12.049, 8.458, 4.688], [1.657, 13.275, 9.991], [5.533, 6.662, 10.363], [6.052, 3.154, 11.022], [1.544, 13.825, 13.536], [8.109, 0.548, 12.133], [5.557, 11.512, 6.536], [5.96, 2.117, 5.087], [6.343, 11.128, 1.784], [5.969, 5.222, 3.458], [9.751, 11.414, 3.648], [12.504, 0.354, 7.478]], "Se": [[12.743, 3.903, 14.007], [2.582, 6.629, 7.562], [10.989, 2.05, 8.218], [3.388, 7.123, 11.297], [0.734, 11.041, 2.53], [5.699, 4.094, 13.174], [11.888, 13.027, 8.688], [13.504, 4.659, 7.048], [12.371, 6.725, 3.108], [12.108, 2.668, 10.172], [6.501, 10.987, 11.913], [0.961, 3.058, 2.195], [10.271, 7.242, 2.117], [7.307, 4.055, 1.868], [1.129, 1.511, 13.179], [12.269, 9.4, 7.89], [5.804, 0.108, 12.587], [5.644, 9.489, 0.195], [5.153, 13.031, 4.735], [0.056, 11.99, 5.995], [9.139, 13.658, 10.64], [1.448, 14.509, 4.368], [8.389, 10.028, 2.323], [2.974, 12.842, 11.888], [4.873, 1.13, 10.675], [12.0, 10.621, 3.622], [0.593, 6.652, 4.408], [5.563, 4.589, 9.211], [10.704, 2.35, 2.075], [0.746, 11.055, 9.44], [8.061, 1.192, 4.449], [8.976, 11.734, 5.908], [6.0, 4.383, 5.639], [2.065, 9.864, 13.642], [3.732, 5.399, 2.721], [14.508, 7.663, 9.938], [13.836, 8.255, 6.22], [7.24, 14.476, 7.506], [12.06, 14.553, 5.204], [9.282, 0.818, 14.169], [7.076, 7.061, 12.127], [13.901, 3.131, 3.848], [8.366, 2.643, 11.052], [12.973, 9.155, 0.296], [6.322, 8.343, 8.87], [12.835, 6.172, 10.609], [6.808, 7.389, 3.809], [7.361, 10.044, 5.955], [10.0, 8.081, 5.842], [13.591, 14.451, 1.758], [2.923, 2.32, 14.531], [10.137, 13.503, 2.547], [3.381, 4.289, 13.31], [6.617, 13.281, 0.85], [9.64, 9.831, 10.555], [2.847, 13.689, 0.856], [0.093, 1.065, 7.97], [3.61, 10.079, 6.785], [13.715, 7.455, 13.496], [2.965, 13.676, 8.077], [9.918, 11.517, 13.898], [4.504, 11.249, 3.323], [5.43, 1.365, 7.291], [4.469, 1.623, 3.305], [9.663, 4.646, 5.026], [2.411, 7.924, 0.24], [14.245, 5.56, 0.183], [10.676, 4.053, 0.379], [0.065, 0.392, 10.206], [1.239, 3.986, 10.182], [6.347, 12.602, 8.53], [4.161, 8.492, 1.744], [14.127, 12.606, 13.617], [2.295, 3.274, 5.915]]}}, "structure_relaxed_by_dft": {"cubic_cell_side_angstrom": 14.613, "positions_angstrom": {"Ge": [[1.6, 6.286, 9.874], [2.971, 3.328, 3.639], [13.926, 0.781, 3.947], [0.331, 10.686, 0.143], [1.051, 13.361, 2.333], [7.246, 9.135, 10.845], [13.258, 11.356, 7.818], [13.463, 4.369, 9.32], [9.263, 6.656, 3.828], [1.906, 11.665, 7.279], [8.964, 13.351, 0.514], [1.031, 5.247, 6.262], [8.985, 2.939, 3.346], [8.707, 11.73, 11.792], [12.099, 8.453, 4.666], [1.561, 13.158, 10.028], [5.331, 6.719, 10.389], [5.946, 3.245, 11.065], [1.644, 13.832, 13.519], [8.02, 0.627, 12.162], [5.524, 11.503, 6.435], [6.036, 2.095, 5.132], [6.368, 11.111, 1.761], [6.128, 5.063, 3.307], [9.748, 11.389, 3.657], [12.443, 0.363, 7.508]], "Se": [[13.017, 3.862, 14.214], [2.385, 6.646, 7.687], [10.872, 2.049, 8.174], [3.205, 7.155, 11.399], [0.756, 11.01, 2.469], [5.618, 4.273, 13.185], [11.766, 12.988, 8.631], [13.472, 4.434, 6.969], [12.573, 6.818, 3.014], [11.891, 2.743, 10.155], [6.413, 11.094, 11.952], [1.029, 3.026, 2.233], [10.5, 7.299, 1.921], [7.416, 3.753, 1.77], [1.261, 1.524, 13.066], [12.126, 9.368, 7.85], [5.72, 0.23, 12.698], [5.702, 9.482, 0.137], [5.186, 13.01, 4.632], [14.57, 11.965, 5.948], [8.993, 13.742, 10.596], [1.493, 14.454, 4.394], [8.421, 10.016, 2.285], [2.988, 12.745, 11.849], [4.736, 1.227, 10.805], [12.007, 10.643, 3.663], [0.681, 6.686, 4.477], [5.404, 4.646, 9.234], [10.829, 2.05, 2.102], [0.717, 10.951, 9.329], [8.12, 1.076, 4.565], [8.926, 11.649, 5.905], [6.176, 4.39, 5.557], [2.251, 9.896, 13.634], [3.867, 5.291, 2.628], [14.305, 7.738, 10.086], [13.787, 8.184, 6.311], [7.144, 14.446, 7.576], [12.055, 14.58, 5.209], [9.256, 0.893, 14.168], [6.911, 7.141, 12.118], [13.943, 3.14, 3.87], [8.265, 2.732, 11.087], [13.109, 9.142, 14.561], [6.035, 8.455, 8.911], [12.518, 6.245, 10.394], [6.981, 7.24, 3.424], [7.296, 9.972, 5.93], [9.984, 7.985, 5.656], [13.648, 14.468, 1.768], [2.931, 2.377, 14.545], [10.194, 13.473, 2.539], [3.296, 4.385, 13.358], [6.625, 13.307, 0.919], [9.474, 9.898, 10.483], [2.927, 13.712, 0.876], [14.606, 1.094, 8.208], [3.525, 10.115, 6.597], [14.117, 7.315, 13.491], [2.86, 13.66, 8.127], [9.884, 11.575, 13.841], [4.524, 11.131, 3.285], [5.414, 1.432, 7.339], [4.557, 1.573, 3.336], [9.854, 4.576, 4.8], [2.388, 7.999, 0.378], [14.518, 5.517, 0.4], [10.94, 3.941, 0.616], [14.457, 0.17, 10.348], [0.992, 4.043, 10.316], [6.187, 12.545, 8.49], [4.287, 8.493, 1.756], [14.178, 12.675, 13.6], [2.392, 3.28, 5.939]]}}, "run_times": ["melt and quench on a learned NEP in LAMMPS, and an anneal on PET-MAD-S 1.6, 6 runs (100 atoms): 993 to 1,116 s each on 4 vCPUs (AMD EPYC).", "r²SCAN+rVV10 relaxation in VASP, 6 runs (100 atoms): 371 to 2,393 s each on 16 vCPUs (AMD EPYC, Intel Xeon).", "r²SCAN response to a field in VASP, 4 runs (100 atoms): 1,391 to 3,781 s each on 16 vCPUs (AMD EPYC, Intel Xeon).", "r²SCAN+rVV10 force constants in VASP, 4 runs (100 atoms): 448 to 1,057 s each on 16 vCPUs (AMD EPYC, Intel Xeon).", "r²SCAN+rVV10 elastic constants in VASP, 6 runs (100 atoms): 624 to 1,967 s each on 16 vCPUs (AMD EPYC, Intel Xeon).", "HSE06 levels in VASP, 4 runs (100 atoms): 123 to 212 s each on 16 vCPUs (AMD EPYC, Intel Xeon).", "r²SCAN optical spectrum in VASP, 4 runs (100 atoms): 357 to 948 s each on 16 vCPUs (AMD EPYC, Intel Xeon)."]}